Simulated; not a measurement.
{"formula": "Sr3Pt2", "space_group": "R-3", "property": "electric field gradients and quadrupole couplings", "method": {"name": "r²SCAN", "program": "dft", "known_error": "These runs use's own PAW data, which differ from the ground state's."}, "notes": ["The gradients are for atoms at rest. Vzz is the tensor's principal value of largest size. A coupling is the size of eQVzz/h, for the isotope's tabulated quadrupole moment Q (Stone, IAEA, INDC(NDS)-0833, 2021). A site's number counts its element's sites in the structure's order.", "Spin–orbit coupling is left out, which can move the gradients at and beside Pt. In our tests it moved some heavy elements' by next to nothing, and Bi's in Bi₂Se₃ by over half.", "We haven't compared a gradient at Pt with measurement, so the known error doesn't cover it."], "caution": "Some of these results are doubtful; see the notes after them.", "structure": {"cell": {"a": 9.327, "c": 17.769}, "sites": [["Sr", "3a", 0, 0, 0], ["Sr", "6c", 0, 0, 0.2009], ["Sr", "18f", 0.014, 0.2663, 0.5936], ["Pt", "18f", 0.0213, 0.6068, 0.5654]], "relaxed_in": "r²SCAN", "starting_structure": "a calculated one from the Materials Project"}, "values": {"sites": {"Sr1": {"Vzz_1e21_V_per_m2": 2.56, "asymmetry": 0.0, "isotope": "87Sr", "quadrupole_coupling_size_MHz": 18.9, "highest_NQR_line_MHz": 3.15}, "Sr2": {"Vzz_1e21_V_per_m2": 5.1, "asymmetry": 0.0, "isotope": "87Sr", "quadrupole_coupling_size_MHz": 37.6, "highest_NQR_line_MHz": 6.27}, "Sr3": {"Vzz_1e21_V_per_m2": -2.56, "asymmetry": 0.86, "isotope": "87Sr", "quadrupole_coupling_size_MHz": 18.9, "highest_NQR_line_MHz": 2.95}, "Pt": {"Vzz_1e21_V_per_m2": -16.4, "asymmetry": 0.16, "Vzz_axis": "towards a neighbouring Pt"}}}, "ground_state": {"method": "r²SCAN", "program": "dft", "energy_above_hull_meV_per_atom": 0, "magnetic_order": "none"}, "notes_on_the_results": {"notes": ["By Löwdin's projections in the DFT code, Pt's d orbitals hold 9.23 electrons, and dxy + dx²−y² − (dxz + dyz)/2 − dz² is +0.02, with z along the axis of Vzz. These counts move charge from anions to cations, so they compare only between sites with like neighbours, and to about 0.03 electron. A positive imbalance makes Vzz more positive, but uneven p orbitals, which aren't counted, often outweigh it.", "The gradient at Pt is what is left of large parts that cancel.", "At Sr1, Sr2 and Sr3, a coarser mesh of k-points may change the gradient by up to a quarter, or by 0.04 × 10²¹ V/m² where it is small.", "Where the asymmetry is near 1, Vzz's sign and axis say little."]}, "run_times": {"this_property": ["r²SCAN single point with electric field gradients (15 atoms, 484 k-points): 1.9 min on 4 vCPUs (Intel Xeon).", "r²SCAN single point with electric field gradients on a coarser k-mesh as a check (15 atoms, 6×6×6 k-mesh): 37 s on 4 vCPUs (Intel Xeon).", "r²SCAN single point (15 atoms, 6×6×6 k-mesh): 17 s on 16 vCPUs (AMD EPYC).", "Together these used 15 vCPU-minutes."]}}